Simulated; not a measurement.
{"property": "capture of carriers at a defect's level", "host": "Hf₀.₅Zr₀.₅O₂ in hafnia's polar orthorhombic form, with Hf and Zr in alternate (001) planes", "formula": "HfZrO4", "space_group": "Pc", "defect": "Y on a site of Zr next to a vacancy of O", "symbol": "Y_Zr–v_O", "level": "(0/-1)", "lies_on": "site 1 of O's 4 kinds (1 Hf and 2 Zr at a mean 2.11 Å in the crystal)", "series": ["Capture at the levels of Y_Zr–v_O in Hf₀.₅Zr₀.₅O₂ in hafnia's polar orthorhombic form, with Hf and Zr in alternate (001) planes", "Capture at the (0/-1) level of Y_Zr in Hf₀.₅Zr₀.₅O₂ in hafnia's polar orthorhombic form, with Hf and Zr in alternate (001) planes, alone and with a neighbouring defect", "Capture at the (0/-1) level of v_O in Hf₀.₅Zr₀.₅O₂ in hafnia's polar orthorhombic form, with Hf and Zr in alternate (001) planes, alone and with a neighbouring defect"], "method": "Every value is calculated by DFT, and not measured, in our plane-wave PAW DFT code. Each is under its method's name: the screened hybrid HSE06; DD-r²SCAN, which is r²SCAN with a share of 1/ε∞ = 0.205 of unscreened exact exchange; the middle-range hybrid HISS; or plain r²SCAN, whose gap is too narrow. The cell has 144 sites, on r²SCAN's lattice, with one mean-value k-point and smooth cutoffs centred on 510 eV (HSE06 and HISS) and 540 eV (DD-r²SCAN and r²SCAN). Each charge's start came from a search of many sites, shapes and spins in r²SCAN and HSE06, on an earlier build. HSE06 relaxed those starts. To find two states that a downhill path joins, one charge's structure is then given the other charge and relaxed. Each method relaxed both states at those spins, and followed each along the line through the minima, with closed shells kept unpolarised. Lower electronic states were searched for at both minima's structures, and not at the other points. The points take a looser SCF tolerance than the default, which moved a test's energy by under 0.2 meV. Where the carrier leaves its orbital on the defect, the difference of the two curves is extended as a straight line. Levels have Kumagai and Oba's correction (Phys. Rev. B 89, 195205), and count from that method's own band edges. The ions beyond the cell are added, as a second vibration that a point charge displaces, to the relaxation energies, Huang–Rhys factors, light, barriers and cross-sections. Cross-sections follow Alkauskas, Yan and Van de Walle (Phys. Rev. B 90, 075202), on each method's anharmonic curves. All take HSE06's electron–phonon coupling with the bands within 26 meV of the edge, uncorrected for the cell's charge, and a point charge's Sommerfeld factor at HSE06's harmonic mean mass. That analysis is by our own code. There is no spin–orbit coupling, dispersion term, vibrational entropy or narrowing of the gap by vibrations.", "lab_check": {"result": "This kind missed most of the marks that were set before it was compared with measurements. Only its levels passed. The figures are HSE06's, mostly for Si, Ge and GaN, and no gate oxide or silicon nitride was checked.", "levels": "Passed in HSE06 and DD-r²SCAN, and missed in the other two. 55 of 57 were found, and missed by 0.13 eV on average (10% of the gap), and by up to 0.67. DD-r²SCAN's missed by 0.13, HISS's by 0.18 and r²SCAN's by 0.28. Differences within a host missed by 0.14 eV, which is 90% of their mean size, though those over 0.2 eV had the right sign in 93% of pairs. The only three in oxides (Ga₂O₃ and ZnO) were all about 0.4 eV too shallow (34 to 71% of their depth). HSE06's gaps of GaN and AlN are 8% too narrow, and the other hybrids' 5 to 16% too wide. Oxides' gaps may be further off.", "relaxation_energies": "Missed. 20 were too large by 0.17 eV on average (53% of the measured mean), as an offset and not a factor, and the other hybrids' were larger still. In GaN about 0.07 eV of that comes from how the measured ones are defined. Changes within a host were good to 28%, and those over 0.1 eV had the right sign in 96% of pairs. Ten phonon energies were 37% too low, largely as they leave out the ions beyond the cell.", "light": "Missed. All 16 energies were too low, by 0.45 eV on average (17%; DD-r²SCAN's missed by 12% and HISS's by 11%) and by up to 1.3 in ZnO, though changes over 0.2 eV within a host all had the right sign. Ten widths in GaN were within 11% on average, but their order was unreliable.", "cross_sections": "Missed badly. 30 of 44 got a value. The 16 that release under three times their relaxation energy were off by a median factor of 10, and by up to 10⁵. The other 14 were off by a median factor of about 6,000, and by up to 10¹⁰ or more, nearly all too low, as were all 7 at attractive centres.", "barriers": "Missed. The cross-sections' own had a value for only 11, which missed by 0.02 eV on average, or as much as their size. Of the 16 classical barriers on the curves, 8 were under 0.1 eV, and the rest were 0.12 to 2.3 eV. So a high barrier or a small cross-section here doesn't show that the real capture is slow."}, "known_error": "A random sample, of 69 levels of 25 defects, was repeated in HSE06 in a cell about twice as large, at one k-point. In gaps over 2 eV the levels moved by 0.3% of the gap on average, the relaxation energies by 1.5% of their mean and the barriers by 5% of theirs. In narrower gaps those were 1.3%, 7% and 27%, the last mostly in a few cases. Cross-sections typically moved under twofold, but at worst by over 10⁵ (in Ge). By the later, fuller set of those repeats, about one in nine distances between the minima, and one in seven Huang–Rhys factors, moved by 10% or more. Searching 26 crossings in all coordinates changed their barriers by about 20% of their mean, and lowered 5 by over 0.1 eV. In a small cell, VASP's HSE06 repeated 172 sums of the two relaxation energies to 0.3% of their mean in the wider gaps, and to 0.5% in the narrower. In one more it ended in another electronic state, and was 55% higher. A barrier that rests on an extended curve is rough. Searching 61 defects again, with three times the random moves, found a lower state at 7 of their 183 stable charges (4%).", "definitions": "Q is the mass-weighted distance along the straight line from the higher charge's minimum (x = 0) to the lower's (x = 1). A charge's relaxation energy is its energy at the other's structure above its own minimum. Its phonon energy is from the cell's curvature along Q about that minimum, and its Huang–Rhys factor counts the phonons in its relaxation. A barrier on the curves is the least classical energy at which the two states meet, with the carrier at its band's edge. Tunnelling or a crossing off the line can make a real activation energy far lower, and a repulsive centre's field adds to it. Marcus's is (released − λ)²/4λ, for the mean relaxation energy λ, where the two are within twofold. A capture is inverted if it releases more than the final charge's relaxation energy. Light's energies are vertical ones, between the level and that band's edge. They're given where they lie in the gap and both charges keep the carrier on the defect, and don't show that it glows. A width is at half height, for a Gaussian. It takes one vibration along the line for all those in the cell, and so is narrower than they would give wherever soft and stiff ones both take part. A cross-section is for direct capture by many phonons alone, into one final structure, and is the coefficient over √(3kT/m), with the density-of-states mass. It leaves out capture through excited or hydrogen-like states, other vibrations, Auger capture and light, so a real one can be far larger. The carrier is taken to be in its band, though many oxides trap holes by themselves. A host's atom between the sites, with an empty site beside it, has sometimes just swung aside by about 1 Å, with its bonds whole. A small v is a vacancy.", "notes_with_values_in_HSE06_unless_they_name_another_method": ["In this host HSE06 traps a hole with no defect, about 0.35 eV from its band's edge. So a defect binds one only by as much as its level is deeper than that.", "Some of these results are doubtful; see the notes after them."], "band_gap_eV": {"HSE06": 5.62, "DD-r²SCAN": 6.33, "HISS": 6.49, "r²SCAN": 4.47}, "level_above_valence_band_eV": {"HSE06": 4.44, "DD-r²SCAN": 4.87, "HISS": 5.12, "r²SCAN": 3.67}, "distance_between_the_minima_u½Å": {"HSE06": 2.33, "DD-r²SCAN": 2.31, "HISS": 2.38, "r²SCAN": 2.18}, "longest_move_of_an_atom_Å": {"HSE06": 0.12, "DD-r²SCAN": 0.11, "HISS": 0.12, "r²SCAN": 0.11}, "part_of_each_relaxation_energy_from_ions_beyond_the_cell_eV": 0.29, "states": [{"charge": 0, "net_spin_μB": 1, "structure_in_HSE06": "One Y lies on a 7-fold site of Zr, with 7 O at 2.20 to 3.00 Å. A 3-fold site of O is empty, 2.00 Å from the Y.", "relaxation_energy_eV": {"HSE06": 0.92, "DD-r²SCAN": 0.93, "HISS": 0.99, "r²SCAN": 0.83}, "phonon_energy_meV": {"HSE06": 31, "DD-r²SCAN": 32, "HISS": 32, "r²SCAN": 31}, "Huang_Rhys_factor": {"HSE06": 24.0, "DD-r²SCAN": 24.0, "HISS": 25.0, "r²SCAN": 21.0}}, {"charge": -1, "net_spin_μB": 0, "structure_in_HSE06": "One Y lies on a 7-fold site of Zr, with 7 O at 2.22 to 3.03 Å. A 3-fold site of O is empty, 1.93 Å from the Y.", "relaxation_energy_eV": {"HSE06": 0.86, "DD-r²SCAN": 0.88, "HISS": 0.93, "r²SCAN": 0.77}, "phonon_energy_meV": {"HSE06": 30, "DD-r²SCAN": 31, "HISS": 31, "r²SCAN": 30}, "Huang_Rhys_factor": {"HSE06": 22.0, "DD-r²SCAN": 23.0, "HISS": 24.0, "r²SCAN": 20.0}}], "electron_capture": {"reaction": "Y_Zr–v_O(0) + e⁻ → Y_Zr–v_O(-1)", "centre": "neutral", "energy_released_eV": {"HSE06": 1.18, "DD-r²SCAN": 1.46, "HISS": 1.38, "r²SCAN": 0.8}, "barrier_on_the_curves_eV": {"HSE06": 0.03, "HISS": 0.06, "r²SCAN": 0.0}, "Marcus's_barrier_eV": {"HSE06": 0.02, "DD-r²SCAN": 0.09, "HISS": 0.05, "r²SCAN": 0.0}, "emitted_light_eV": {"HSE06": 0.32, "DD-r²SCAN": 0.58, "HISS": 0.45}, "absorbed_light_that_frees_the_carrier_eV": {"HSE06": 2.09, "DD-r²SCAN": 2.39, "HISS": 2.37, "r²SCAN": 1.63}, "direct_multiphonon_cross_section_at_300_K_cm²": {"HSE06": 1.6e-15, "DD-r²SCAN": 2.7e-16, "HISS": 8.4e-16, "r²SCAN": 3.2e-15}, "its_range_among_the_hybrids_in_decades": 0.8, "in_HSE06": {"coupling_eV_per_u½Å": 0.014, "coupling_taken_at": "Y_Zr–v_O(-1)", "Sommerfeld_factor_at_300_K": 1.0, "coefficient_at_300_K_cm³_per_s": 1.4e-08, "cross_section_cm²": {"150 K": 1.9e-15, "450 K": 1.5e-15}, "its_activation_energy_near_300_K_eV": 0.0}}, "hole_capture": {"reaction": "Y_Zr–v_O(-1) + h⁺ → Y_Zr–v_O(0)", "centre": "attractive", "energy_released_eV": {"HSE06": 4.44, "DD-r²SCAN": 4.87, "HISS": 5.12, "r²SCAN": 3.67}, "barrier_on_the_curves_eV": {"HSE06": "over 2.5", "DD-r²SCAN": "over 2.5", "HISS": "over 2.5"}, "Marcus's_barrier_eV": {"HSE06": "over 2.5", "DD-r²SCAN": "over 2.5", "HISS": "over 2.5", "r²SCAN": "over 2.5"}, "emitted_light_eV": {"HSE06": 3.52, "DD-r²SCAN": 3.94, "HISS": 4.13, "r²SCAN": 2.84}, "its_width_at_0_K_eV": {"HSE06": 0.49, "DD-r²SCAN": 0.5, "HISS": 0.51, "r²SCAN": 0.48}, "absorbed_light_that_frees_the_carrier_eV": {"HSE06": 5.3, "DD-r²SCAN": 5.75, "HISS": 6.05, "r²SCAN": 4.44}, "doubts_on_the_cross_section": "In HSE06 the capture releases over three times its relaxation energy, where one vibration gives far too little, and other routes usually take over. The coupling along the line is very weak, as it is where symmetry forbids it, so other vibrations, or a band just past the edge, may carry the capture. An attractive centre often captures much faster through its hydrogen-like states.", "direct_multiphonon_cross_section_at_300_K_cm²": {"HSE06": "under 1e-24", "DD-r²SCAN": "under 1e-24", "HISS": "under 1e-24", "r²SCAN": "under 1e-24"}, "in_HSE06": {"coupling_eV_per_u½Å": 0.0003, "coupling_taken_at": "Y_Zr–v_O(0)", "Sommerfeld_factor_at_300_K": 9.0}}, "agreement_between_methods": {"the_level_lies": {"in the gap's upper half": "HSE06, DD-r²SCAN, HISS and r²SCAN"}, "the_lower_barrier_on_the_curves_is": {"the electron's": "HSE06, DD-r²SCAN, HISS and r²SCAN"}, "the_electron's_capture_is": {"inverted": "HSE06, DD-r²SCAN, HISS and r²SCAN"}, "the_hole's_capture_is": {"inverted": "HSE06, DD-r²SCAN, HISS and r²SCAN"}, "range_of_λ_among_the_hybrids_as_percent_of_its_mean": 8}, "atoms_in_HSE06": {"orbital_that_takes_the_carrier": "By Löwdin's projections at x = 0.5 and one k-point, which can make like atoms differ, it has 27% on Hf1 (mostly d), 24% on Zr1 (mostly d) and 20% on Y1 (mostly d), and 3% on the half of the atoms that is furthest from the defect.", "bonds_and_near_distances_that_change_most_Å_from_0_to_-1": ["Hf1–Zr1 3.587 → 3.395", "Hf1–Y1 3.815 → 3.648", "Zr1–Y1 3.793 → 3.639", "O11–Hf1 2.176 → 2.305", "Zr1–O12 2.054 → 2.149", "O5–Y1 2.313 → 2.390", "Zr2–O7 2.351 → 2.292", "O10–Hf1 2.088 → 2.143", "Hf2–O7 2.168 → 2.119"], "shortest_distances_between_a_vacancy's_neighbours_Å": ["Hf–Zr 3.59 → 3.39 (3.42 in the perfect crystal)", "Zr–Y 3.79 → 3.64 (3.76 in the perfect crystal)", "Hf–Y 3.82 → 3.65 (3.72 in the perfect crystal)"], "columns": "atom | place at x = 0, in Å from the defect's middle | move to x = 1, in Å | moments at x = 0 and 1, in μB | Bader charges likewise", "nearest_atoms": ["Y1 | -0.40 0.84 0.38 | 0.03 -0.06 -0.03 | 0.21 0.00 | 2.17 2.14", "O1 | 1.00 1.94 1.67 | 0.00 -0.02 -0.01 | 0.00 0.00 | -1.40 -1.40", "Hf1 | -0.14 -1.88 -2.28 | 0.05 0.06 0.09 | 0.26 0.00 | 2.40 2.16", "O2 | -1.07 -0.19 2.27 | 0.01 0.01 0.01 | 0.00 0.00 | -1.39 -1.39", "O3 | -2.21 -0.21 -0.46 | -0.03 0.01 0.01 | 0.02 0.00 | -1.39 -1.39", "Zr1 | 2.27 -1.86 0.38 | -0.09 0.04 -0.05 | 0.21 0.00 | 2.56 2.28", "O4 | -1.55 2.28 -0.96 | 0.01 -0.01 0.00 | 0.00 0.00 | -1.40 -1.40", "O5 | -1.71 2.25 1.66 | 0.00 0.00 0.00 | 0.01 0.00 | -1.39 -1.39", "O6 | 1.18 1.91 -0.96 | 0.01 0.03 0.00 | 0.01 0.00 | -1.40 -1.40", "O7 | 1.16 -3.05 -0.95 | 0.00 -0.11 -0.01 | 0.04 0.00 | -1.43 -1.42", "O8 | 2.96 -0.14 -0.41 | 0.04 0.02 0.02 | 0.02 0.00 | -1.39 -1.39", "O9 | 1.54 -0.74 2.04 | 0.04 -0.02 0.06 | 0.03 0.00 | -1.41 -1.41", "Zr2 | -0.45 -4.18 0.36 | 0.00 0.01 -0.01 | 0.01 0.00 | 2.74 2.73", "O10 | 0.94 -3.21 -3.48 | 0.01 0.01 0.01 | 0.01 0.00 | -1.38 -1.39", "O11 | -1.70 -2.82 -3.47 | -0.02 -0.02 -0.01 | 0.01 0.00 | -1.39 -1.39", "O12 | 3.57 -2.83 1.63 | 0.00 0.00 -0.01 | 0.01 0.00 | -1.38 -1.39", "Hf2 | 2.53 -4.18 -2.19 | 0.00 0.00 -0.02 | 0.01 0.00 | 2.78 2.77"]}, "curves_in_HSE06": {"columns": "x | Q in u½Å | the cell's energy in eV above its own minimum, of Y_Zr–v_O(0) | of Y_Zr–v_O(-1). Brackets mark a point that the curve leaves out, as one charge's electrons are changing their state there or before it, and a dash one that wasn't obtained.", "points": ["-2.01 | -4.69 | 2.416 | –", "-1.47 | -3.43 | 1.398 | (2.868)", "-0.97 | -2.26 | 0.603 | (2.030)", "-0.47 | -1.10 | 0.142 | 1.204", "0.00 | 0.00 | 0.000 | 0.574", "0.25 | 0.58 | 0.040 | 0.326", "0.50 | 1.17 | 0.158 | 0.146", "0.75 | 1.75 | 0.355 | 0.037", "1.00 | 2.33 | 0.629 | 0.000", "1.49 | 3.47 | 1.386 | 0.144", "1.99 | 4.65 | 2.478 | 0.606", "2.50 | 5.83 | 3.891 | 1.407", "3.02 | 7.06 | 5.688 | 2.607"]}, "host_crystal": {"primitive_cell_Å": ["0.0000 5.0511 0.0000", "-0.0077 0.0000 5.0781", "5.2654 0.0000 -0.0080"], "supercell_matrix": [[-2, 1, -1], [1, -2, -1], [-1, -2, 1]], "nearest_image_Å": 12.5, "means_over_directions_in_r²SCAN": {"optical_permittivity": 4.88, "static_permittivity": 23.6, "mean_longitudinal_optical_phonon_meV": 83}, "masses_of_one_band_and_valley_in_HSE06": {"electron": {"density_of_states": 1.8, "harmonic_mean": 1.8}, "hole": {"density_of_states": 2.5, "harmonic_mean": 1.7}}}, "notes_on_the_results": {"notes_with_values_in_HSE06_unless_they_name_another_method": ["This Y_Zr–v_O(-1) lies 0.03 eV above the lowest that was found at that charge, which lies on site 3 of O's 4 kinds (2 Hf and 2 Zr at a mean 2.19 Å in the crystal). The level between the two charges' lowest states, which needs a change of site, is at 4.41 eV from the valence band's edge.", "In the search for starts this pair at -1 lay above its separated parts at every Fermi level, so there it isn't bound, and would last only while they can't move."]}, "run_times": ["HSE06 relaxation and search for lower electronic states in our DFT code, 3 runs (143 atoms): 27 to 39 s each on one H100.", "HSE06 in our DFT code: both charges' relaxations, the points of both curves, and the searches for lower electronic states (143 atoms): 212 s on one H100.", "HSE06 relaxation of the perfect supercell, and band edges in the primitive cell, in our DFT code (144 atoms): 24 s on one H200.", "HSE06 electron–phonon couplings with the band edges in our DFT code (143 atoms): 148 s on one H100.", "DD-r²SCAN in our DFT code: both charges' relaxations, the points of both curves, and the searches for lower electronic states (143 atoms): 272 s on one H100.", "DD-r²SCAN relaxation of the perfect supercell, and band edges in the primitive cell, in our DFT code (144 atoms): 24 s on one H200.", "HISS in our DFT code: both charges' relaxations, the points of both curves, and the searches for lower electronic states (143 atoms): 305 s on one H100.", "HISS relaxation of the perfect supercell, and band edges in the primitive cell, in our DFT code (144 atoms): 34 s on one H200.", "r²SCAN in our DFT code: both charges' relaxations, the points of both curves, and the searches for lower electronic states (143 atoms): 1,147 s on 32 vCPUs (Intel Xeon 6975P-C).", "r²SCAN relaxation of the perfect supercell, and band edges in the primitive cell, in our DFT code (144 atoms): 17 s on 32 vCPUs (AMD EPYC)."]}